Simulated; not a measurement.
{"formula": "Sc8ZnGa2", "space_group": "C2/m", "property": "orbital make-up of the electronic states", "method": {"name": "r²SCAN, with Löwdin's projections of the states", "program": "our DFT code", "known_error": "In our tests on 61 crystals, our DFT code and VASP agreed within 0.05 eV on a centre and 1 point on a share nine times in ten, but another choice of orbitals often changes a share by 10 to 60% of itself, and typically moves a centre by 0.1 eV, or by 0.3 for an early metal's d and 0.7 for a metal's p."}, "notes": ["Our DFT code projects the states on free atoms' orbitals, made orthogonal by Löwdin's method, and our own script averages over energy, so counts and shares are approximate.", "A shell's centre is the mean energy of the middle 80% of its filled states, over all its element's atoms, and its marks are the means around their 10% and 90% points. Its count includes its share of the bonds, so a formally empty shell has one too.", "In our tests against measurement (in arXiv:1505.05245 and arXiv:2007.11150), r²SCAN put the d states of Zn and Cd 1.6 to 3.2 eV too high.", "Energies are from the Fermi level, and states are counted down to −17 eV. A shell may have gaps between its marks, so its centre is a mean and needn't be a level. Weight in a distant band can pull a mark far out, and the centre too.", "Densities of states are of both spins, and are converged to about 5%, except beside narrow peaks and in dips. Those at the Fermi level are averaged over about 0.1 eV, so beside a steep edge they take in its tail.", "The rest of the states lies in shells that aren't named, such as most elements' outer s, or in no orbital, as between the atoms. Most metals' empty p shells aren't projected on, so their neighbours' counts and shares take in part of that weight.", "The d shell of Sc is wide enough to take in part of the neighbours' states, so its weight in the filled states and at the Fermi level can be too high."], "caution": "The crystal's structure or ground state is in some doubt; see the notes after the results.", "structure": {"cell": {"a": 16.966, "b": 4.647, "c": 6.259, "beta": 105.46}, "sites": [["Sc", "4i", 0.0923, 0, 0.4639], ["Sc", "4i", 0.1591, 0, 0.9705], ["Sc", "4i", 0.2944, 0, 0.6926], ["Sc", "4i", 0.4766, 0, 0.2257], ["Zn", "2a", 0, 0, 0], ["Ga", "4i", 0.316, 0, 0.267]], "relaxed_in": "r²SCAN", "starting_structure": "a calculated one from the Alexandria database"}, "values": {"filled_shells": {"Sc 3d": {"electrons_per_atom": 1.9, "centre_eV": -1.19, "lower_mark_eV": -3.6, "upper_mark_eV": -0.2}, "Zn 3d": {"electrons_per_atom": 9.9, "centre_eV": -7.33, "lower_mark_eV": -7.4, "upper_mark_eV": -7.3}, "Ga 4s": {"electrons_per_atom": 1.3, "centre_eV": -6.64, "lower_mark_eV": -7.4, "upper_mark_eV": -4.3}, "Ga 4p": {"electrons_per_atom": 2.9, "centre_eV": -2.07, "lower_mark_eV": -3.5, "upper_mark_eV": -0.9}}, "states_at_the_fermi_level_per_eV_per_atom": 0.66, "mean_states_per_eV_per_atom_in_ranges_from_the_fermi_level": {"−1.5 to 0 eV": 0.87, "−0.3 to 0 eV": 0.7, "0 to 0.3 eV": 0.99, "0 to 1.5 eV": 1.25}, "shares_at_the_fermi_level_percent": {"Sc 3d": 85, "Ga 4p": 4, "the rest": 11}, "states_at_the_fermi_level_per_eV_per_atom_of_its_element": {"Sc 3d": 0.77, "Zn 3d": 0.013, "Ga 4s": 0.009, "Ga 4p": 0.13}}, "ground_state": {"method": "r²SCAN", "program": "our DFT code", "energy_above_hull_meV_per_atom": 68, "magnetic_order": "antiferromagnetic"}, "notes_on_the_results": {"notes": ["Within 1.5 eV of the Fermi level the density of states, per eV and atom and averaged over about 0.1 eV, is highest (1.55) at +1.20 eV. Within 1.5 eV of the Fermi level it is lowest (0.57) at −0.85 eV.", "The remaining notes are on the crystal's structure and ground state.", "DFT often gives a metal weak moments that the real one lacks, so this one's may not be real."]}, "run_times": {"this_property": ["Our DFT code, r²SCAN single point with density of states (22 atoms, 144 k-points, 616-point k-mesh for the density of states, spin-polarised): 3.0 min on 16 vCPUs (AMD EPYC)."]}}